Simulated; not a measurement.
{"title": "Further dissociation, on bare Cu(111): first SiH₄ dissociates at its bond to H; then the fragment gives H to the face; and in this step the fragment gives H to the face", "sort": "further dissociation", "process": "Steps of this sort occur in chemical vapour and atomic layer deposition. These molecules and this surface are one of many combinations that were calculated for comparison, and need not be a working process.", "equation": "SiH₂* → SiH* + H*", "notation": "A star marks what is bound to the surface.", "surface": "bare Cu(111), carrying the product of SiH₄ → SiH₃* + H*, and then of SiH₃* → SiH₂* + H*. Its Si atom is bonded to three Cu of the face's own", "molecules": ["SiH₄, silane"], "series": [{"series": "on several surfaces: first SiH₄ dissociates at its bond to H; then the fragment gives H to the face; and in this step the fragment gives H to the face", "what_changes": "the surface", "here": "bare Cu(111)"}, {"series": "on bare Cu(111): SiH₄ loses one H after another, the first as it arrives from the gas", "what_changes": "the number of ligands already lost", "here": 2}], "method": {"slab": "The slab was cut from the bulk crystal, with 4 atomic layers. The lowest 2 are held at the bulk's places. The cell has r²SCAN+rVV10's own lattice constants. For this record DFT relaxed all but the 32 held atoms of the slab's 69 (Cu₆₄SiH₄), in a periodic cell of 10.07 by 10.07 Å at 120° (0.88 nm²) that is 22.5 Å high.", "dft": "Plane-wave PAW DFT in our DFT code, with a cutoff of 510 eV (around which the plane waves fade out), a 4×4 mesh of k-points shifted from Γ by 0.5 and 0.5 of a step, Gaussian smearing of 0.2 eV and a dipole correction. Structures were converged on r²SCAN+rVV10's own forces, to 0.03 eV/Å unless a doubt says otherwise, by our optimiser, in which a learned potential only chooses the next point. Each energy is then a single point with a search for lower electronic states, magnetic ones included. The values in rev-vdW-DF2 and RPBE are such single points on r²SCAN+rVV10's structures, and not those methods' own minima or saddles. RPBE has no dispersion term, so can put a state that dispersion binds, as it does a large adsorbed molecule, far too high.", "search": "Paths were searched with the potential PET-MAD (PET-MAD-S 1.6, learned from r²SCAN without spin), with D3(BJ) added. From 6 choices of reacting atoms it relaxed 197 poses with the bonds half made, tried to climb from 10 of them to saddles, and drove the bonds from 20 other starts, and found 21 paths, repeats included. The choices were of these sorts: towards a CuH bonded to nine Cu and one Si; towards a CuH bonded to nine Cu; towards a Cu atom bonded to nine Cu and one Si. A second learned potential made 129 further searches for saddles. The path that is given began as the second potential's proposal. 5 of the lowest paths were then tried in DFT. The record gives one that runs downhill from the gas if there is one, and otherwise the lowest, preferring those without side reactions. Each saddle has a negative curvature in DFT, and was followed down on both sides. A lower path, or another reaction altogether, may exist.", "zero_point_terms": "They are harmonic, from the vibrations of 6 atoms at and around the reacting bonds, with all the others held. Each is for r²SCAN+rVV10's own states, and needn't suit a method whose value is between others.", "warnings": "The optimiser's points go through the program's interface for dynamics, which can warn of a trajectory's energy whenever the search jumps to an unrelated structure. A real change of electronic state at a given structure shows against its single point, and is then listed as a doubt."}, "known_errors": ["This sort of step hasn't been checked against measurements. Where 17 of our saddles' energies from the gas were set against experiments, mostly for small molecules on silicon and metals, r²SCAN+rVV10 was off by 0.38 eV on average (70% of their mean size), and too low in 16. On the same structures the error was 0.30 eV (55%) in rev-vdW-DF2, 0.28 eV (51%) in RPBE.", "In 97 random steps of this kind, searched with one potential, a second search with twice the tries found a path more than 0.1 eV lower, or one with no barrier, in 16, where barriers averaged 0.9 eV. Three slower ones hadn't ended, and neither search can find a mechanism that wasn't among its routes.", "On our structures, mostly of non-metals, VASP's single points repeated 133 of r²SCAN+rVV10's barriers to 0.008 eV on average (1% of their mean size), and 159 reaction energies to 0.012 eV (1%). A finer k-mesh moved such values by under 0.01 eV on average (under 1%), and by 0.17 eV at most.", "Energies are electronic ones, extrapolated to no smearing, with no zero-point, thermal or entropy terms and no spin–orbit coupling. They hold for this slab and coverage, and the slab's size wasn't varied for this case."], "reacting_bonds": {"site_and_mechanism": "towards a Cu atom bonded to nine Cu and one Si", "bonds_to_break": ["Si65–H68"], "pairs_that_the_search_drew_together": ["H68–Cu54"]}, "outcome": "One saddle was found on the path.", "values": [{"quantity": "barrier", "definition": "The energy of the saddle less that of the surface before the step.", "eV": {"r²SCAN+rVV10": 0.18, "rev-vdW-DF2": 0.22, "RPBE": 0.24}, "agreement": "The slab's 2 methods with dispersion span 0.04 eV, or 22% of r²SCAN+rVV10's value.", "zero_point_term_to_add_eV": {"r²SCAN+rVV10": -0.07}}, {"quantity": "reverse barrier", "definition": "The energy of the saddle less that of the path's end.", "eV": {"r²SCAN+rVV10": 0.21, "rev-vdW-DF2": 0.21, "RPBE": 0.23}, "agreement": "The slab's 2 methods with dispersion span 0.00 eV, or 0% of r²SCAN+rVV10's value.", "zero_point_term_to_add_eV": {"r²SCAN+rVV10": -0.06}}, {"quantity": "reaction energy", "definition": "The energy of the path's end less that of the surface before the step. It's negative where the step releases energy. The product is the minimum in which this path ends, and may not be the lowest.", "eV": {"r²SCAN+rVV10": -0.03, "rev-vdW-DF2": 0.0, "RPBE": 0.01}, "agreement": "The slab's 2 methods with dispersion span 0.03 eV.", "zero_point_term_to_add_eV": {"r²SCAN+rVV10": -0.02}}, {"quantity": "reaction energy to the lowest product found", "definition": "The same equation's energy, to the lowest product of a separate search over sites and conformers, which a learned potential proposed and DFT relaxed. No path to that product was calculated. This case's series take this value. Its route or site, before it relaxed: towards a Cu atom bonded to nine Cu and one Si. In it Si65 is bonded to H66, Cu49, Cu54, Cu50 and Cu53; H68 is bonded to Cu53, Cu56 and Cu57.", "eV": {"r²SCAN+rVV10": -0.16, "rev-vdW-DF2": -0.08, "RPBE": -0.04}, "agreement": "The slab's 2 methods with dispersion agree on the sign, and span 0.08 eV, or 50% of r²SCAN+rVV10's value. RPBE, without dispersion, has the same sign as r²SCAN+rVV10."}], "rate_constants": {"about": "log₁₀ of rates in s⁻¹ over one saddle at one site, by harmonic transition-state theory. Each takes its method's energies, and r²SCAN+rVV10's quantum vibrations of the atoms that the zero-point terms cover, with those under 50 cm⁻¹ raised to that. The spread is that of the methods with dispersion. It isn't the whole error, since tunnelling, other paths, anharmonic motion and the other atoms' entropy are left out. None is given where a barrier is too low for the theory, or from a molecule that the method binds by under 3kT. They haven't been checked against measurements, and aren't rates of growth or etching.", "tables": [{"of": "From the surface before the step over the saddle.", "rates": [{"celsius": 100, "log10_per_second": {"r²SCAN+rVV10": 11.3, "rev-vdW-DF2": 10.8, "RPBE": 10.4}, "spread_in_decades": 0.5}, {"celsius": 200, "log10_per_second": {"r²SCAN+rVV10": 11.6, "rev-vdW-DF2": 11.2, "RPBE": 11.0}, "spread_in_decades": 0.4}, {"celsius": 300, "log10_per_second": {"r²SCAN+rVV10": 11.9, "rev-vdW-DF2": 11.6, "RPBE": 11.3}, "spread_in_decades": 0.3}, {"celsius": 400, "log10_per_second": {"r²SCAN+rVV10": 12.1, "rev-vdW-DF2": 11.8, "RPBE": 11.6}, "spread_in_decades": 0.3}]}, {"of": "Backwards from the path's end over the saddle.", "rates": [{"celsius": 100, "log10_per_second": {"r²SCAN+rVV10": 10.7, "rev-vdW-DF2": 10.7, "RPBE": 10.5}, "spread_in_decades": 0.0}, {"celsius": 200, "log10_per_second": {"r²SCAN+rVV10": 11.2, "rev-vdW-DF2": 11.2, "RPBE": 11.1}, "spread_in_decades": 0.0}, {"celsius": 300, "log10_per_second": {"r²SCAN+rVV10": 11.6, "rev-vdW-DF2": 11.6, "RPBE": 11.4}, "spread_in_decades": 0.0}, {"celsius": 400, "log10_per_second": {"r²SCAN+rVV10": 11.8, "rev-vdW-DF2": 11.8, "RPBE": 11.7}, "spread_in_decades": 0.0}]}]}, "states": {"about": "All of these are r²SCAN+rVV10's, unless a key names another method. An atom's number is its place in the cell, and a bonded neighbour is any atom within about 1.3 times the sum of the covalent radii, which at a saddle can be a mere contact. Energies count from the surface before the step, with any arriving gas far away. An imaginary wavenumber is from DFT's curvature along a direction that the optimiser's model gave, so its size is a lower limit. Stiff vibrations are the harmonic ones above 1300 cm⁻¹, of the atoms around the reacting bonds alone. A d band's centre is taken from 10 eV below the Fermi level to 5 eV above. The dipole is the whole cell's, and is positive where its positive end is on top.", "in_order": [{"state": "the surface before the step", "is": "a minimum", "energy_eV": 0.0, "lengths_Å": {"Si65–H68": 1.48, "H68–Cu54": 3.46}, "stiff_vibrations_per_cm": [1579, 2195], "bonded_neighbours_Å": {"Cu54": "Si65 2.27, 9 Cu at 2.45 to 2.64", "Si65": "H68 1.48, H66 1.61, Cu53 2.26, Cu54 2.27, Cu58 2.31", "H68": "Si65 1.48"}, "bader_charges_e": {"Cu54": -0.14, "Si65": 1.37, "H68": -0.65}, "work_function_eV": 4.73, "d_band_centres_from_the_fermi_level_eV": {"Cu54": -3.12}, "dipole_e_Å": 0.11}, {"state": "the path's start", "is": "a minimum", "energy_eV": 0.0, "lengths_Å": {"Si65–H68": 1.61, "H68–Cu54": 1.7}, "other_bonds_since_the_reactants": "Cu58–H66 parted"}, {"state": "the saddle", "is": "a saddle", "energy_eV": 0.18, "lengths_Å": {"Si65–H68": 2.02, "H68–Cu54": 1.68}, "imaginary_wavenumber_per_cm": 416, "stiff_vibrations_per_cm": [2177], "bonded_neighbours_Å": {"Cu54": "H68 1.68, Si65 2.24, 8 Cu at 2.42 to 2.58", "Si65": "H66 1.49, Cu53 2.20, Cu54 2.24, Cu58 2.37, Cu49 2.83", "H68": "Cu54 1.68, Cu49 1.83"}, "bader_charges_e": {"Cu54": -0.06, "Si65": 1.04, "H68": -0.31}, "work_function_eV": 4.71, "dipole_e_Å": 0.12, "other_bonds_since_the_reactants": "Cu49–H68 formed, and Cu58–H66 parted"}, {"state": "the path's end", "is": "a minimum", "energy_eV": -0.03, "lengths_Å": {"Si65–H68": 3.24, "H68–Cu54": 1.73}, "stiff_vibrations_per_cm": [2172], "bonded_neighbours_Å": {"Cu54": "H68 1.73, Si65 2.47, 9 Cu at 2.51 to 2.70", "Si65": "H66 1.49, Cu58 2.19, Cu53 2.20, Cu54 2.47, Cu57 2.55", "H68": "Cu50 1.67, Cu54 1.73, Cu49 1.75"}, "bader_charges_e": {"Cu54": 0.1, "Si65": 0.95, "H68": -0.29}, "work_function_eV": 4.8, "dipole_e_Å": 0.08, "other_bonds_since_the_reactants": "Cu49–H68, Cu50–H68 and Cu57–Si65 formed, and Cu58–H66 parted"}]}, "structures": {"about": "Positions in Å of the reacting groups and the atoms that hold them, with the vacuum along +z. The slab is periodic in its plane, so two bonded atoms may be printed a cell apart. The minima and saddles are r²SCAN+rVV10's.", "the path's start": "Cu49 -0.01 5.80 12.14; Cu50 -1.28 8.01 12.13; Cu53 2.52 5.75 12.14; Cu54 1.18 8.04 12.22; Cu57 5.03 5.83 12.22; Cu58 3.81 8.05 12.14; Si65 2.59 7.22 13.85; H66 2.84 7.09 15.31; H68 1.19 8.02 13.92", "the saddle": "Cu49 0.07 5.85 12.25; Cu50 -1.27 8.02 12.18; Cu53 2.59 5.66 12.06; Cu54 1.18 8.14 12.11; Cu57 5.05 5.82 12.22; Cu58 3.70 8.00 12.24; Si65 2.18 7.01 13.75; H66 1.94 6.97 15.22; H68 0.25 7.36 13.27", "the path's end": "Cu49 -0.02 5.82 12.20; Cu50 -1.25 8.01 12.18; Cu53 2.48 5.66 12.06; Cu54 1.32 7.95 12.35; Cu57 4.95 5.89 12.36; Cu58 3.80 8.17 12.08; Si65 3.09 6.94 13.74; H66 3.08 6.91 15.23; H68 -0.08 7.30 13.14"}, "run_times": ["search for the lowest product with the learned potential PET-MAD and D3(BJ), 3 runs (69 atoms): 255 to 363 s each on 16 vCPUs (AMD EPYC).", "first guesses at the step's saddles with the learned potential PET-MAD and D3(BJ), 3 runs (69 atoms): 208 to 333 s each on 16 vCPUs (AMD EPYC, Intel Xeon).", "relaxations with a learned potential, and not DFT, 3 runs (69 atoms): 7 to 63 s each on one shared H100.", "checks of the proposed structures with the learned potential PET-MAD and D3(BJ), 4 runs (69 atoms): 17 to 65 s each on 8 vCPUs (AMD EPYC, Intel Xeon).", "r²SCAN+rVV10 relaxation in our DFT code, with the learned potential PET-MAD choosing the steps, 15 runs (64 to 69 atoms): 60 to 388 s each on 16 vCPUs (AMD EPYC, Intel Xeon).", "r²SCAN+rVV10 single point in our DFT code, with a search for lower electronic states, 18 runs (64 to 69 atoms): 388 to 1,530 s each on 16 vCPUs (AMD EPYC, AMD EPYC 9755, Intel Xeon).", "r²SCAN+rVV10 relaxation of a molecule in our DFT code, with the learned potential PET-MAD choosing the steps (5 atoms): 16 s on 8 vCPUs (AMD EPYC).", "r²SCAN+rVV10 single point of a molecule in our DFT code, with a search for lower electronic states (5 atoms): 19 s on 8 vCPUs (AMD EPYC).", "search for the step's paths with the learned potential PET-MAD and D3(BJ) (69 atoms): 1,673 s on 16 vCPUs (AMD EPYC).", "searches for saddles and their ends with a learned potential, and not DFT, 3 runs (69 atoms): 24 to 63 s each on one shared H100.", "turning groups about their bonds, with no energies: 2 s on 4 vCPUs (AMD EPYC).", "r²SCAN+rVV10 search for saddles and their ends in our DFT code, with the learned potential PET-MAD choosing the steps (69 atoms): 2,592 s on 16 vCPUs (AMD EPYC).", "rev-vdW-DF2 single point in our DFT code, with a search for lower electronic states, 2 runs (69 atoms): 381 to 405 s each on 16 vCPUs (AMD EPYC).", "RPBE single point in our DFT code, with a search for lower electronic states, 2 runs (69 atoms): 317 to 321 s each on 16 vCPUs (AMD EPYC).", "rev-vdW-DF2 single points on 2 structures in our DFT code, with a search for lower electronic states (69 atoms): 566 s on 16 vCPUs (AMD EPYC).", "RPBE single points on 2 structures in our DFT code, with a search for lower electronic states (69 atoms): 667 s on 16 vCPUs (AMD EPYC).", "r²SCAN+rVV10 force constants by finite differences in our DFT code, 3 runs (69 atoms): 1,079 to 2,466 s each on 16 vCPUs (AMD EPYC, Intel Xeon)."]}